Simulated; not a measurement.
{"formula": "C6H12O2", "space_group": "P-1", "property": "point defect", "of": {"defect": "H vacancy", "site": ["H", "2i", 0.1287, 0.2196, 0.2031]}, "method": {"name": "DD-RSH-CAM supercell at one k-point, with the atoms held where r²SCAN+rVV10 left them after a search in PBEsol, and corrected for its size", "program": "VASP 6.6.1, with our DFT code for the band gap and the permittivities, and pydefect 0.10.1 for the correction"}, "notes": ["The remaining notes are on the crystal's structure and ground state.", "In a crystal of molecules, the gap in r²SCAN+rVV10 was typically 35 to 45% narrower than by G₀W₀ in our tests."], "caution": "Some of these results are doubtful; see the notes after them.", "values": {"host_band_gap_eV": 10.63, "stable_charges": [1, 0, -1], "transition_levels": [{"charges": "+1/0", "above_valence_band_eV": 3.78, "below_conduction_band_eV": 6.85}, {"charges": "0/-1", "above_valence_band_eV": 8.92, "below_conduction_band_eV": 1.71}]}, "structure": {"cell": {"a": 4.697, "b": 7.407, "c": 9.674, "alpha": 100.47, "beta": 95.2, "gamma": 98.62}, "sites": [["C", "2i", 0.0385, 0.3184, 0.1473], ["C", "2i", 0.0726, 0.5388, 0.7459], ["C", "2i", 0.1604, 0.5754, 0.3672], ["C", "2i", 0.2009, 0.7831, 0.9696], ["C", "2i", 0.2587, 0.064, 0.6949], ["C", "2i", 0.4275, 0.1916, 0.617], ["H", "2i", 0.0715, 0.6615, 0.451], ["H", "2i", 0.1267, 0.8893, 0.0451], ["H", "2i", 0.0375, 0.0189, 0.6427], ["H", "2i", 0.1287, 0.2196, 0.2031], ["H", "2i", 0.1777, 0.4454, 0.8015], ["H", "2i", 0.2404, 0.61, 0.6933], ["H", "2i", 0.2183, 0.3886, 0.1014], ["H", "2i", 0.2626, 0.1288, 0.8057], ["H", "2i", 0.2816, 0.686, 0.0297], ["H", "2i", 0.2912, 0.487, 0.4146], ["H", "2i", 0.3842, 0.8516, 0.9255], ["H", "2i", 0.3632, 0.9411, 0.6905], ["O", "2i", 0.3467, 0.6984, 0.2997], ["O", "2i", 0.3732, 0.1954, 0.4923]], "relaxed_in": "r²SCAN+rVV10", "starting_structure": "a measured one from the Crystallography Open Database"}, "ground_state": {"method": "r²SCAN+rVV10", "program": "our DFT code", "energy_above_hull_meV_per_atom": 97, "magnetic_order": "none"}, "notes_on_the_results": {"notes": ["Charges from +3 to −1 were calculated, in a supercell of 120 atoms whose images lie 9.3 Å apart. There, at one mean-value k-point, away from Γ, VASP relaxed ten defect structures with PBEsol, and then, with r²SCAN+rVV10, the best at each charge that the defect held. A relaxation stops, often at its first step in the second functional, once it is predicted to gain under 4 meV more in the first or 8 meV in the second, and that gain is counted. One that runs out of steps may have up to 50 meV left. The size correction (after Kumagai and Oba) uses a static permittivity of 2.5 to 2.9 by axis. Of three sites it is on the one that is lowest at a charge of +1, by 0.35 and 0.93 eV in PBEsol. Its other charges were started only there, and on another site its levels may differ. Of the twelve sites that H has, only three were calculated.", "VASP then ran DD-RSH-CAM on three of the defect's structures and on the perfect cell, with the atoms held. Those are the states that were stable in r²SCAN or might become so, and the hybrid hasn't tested any other charge. The valence-band top is the perfect cell's highest level, moved by r²SCAN's step from its k-point to the true top, and the gap of 10.6 eV is DD-RSH-CAM's by our DFT code. DD-RSH-CAM's share of exact exchange falls from 100% at short range to 43% at long range, which is the inverse of the crystal's electronic permittivity, and is half way between at 0.4 Å.", "As the Fermi level rises through the gap, the defect's charge goes from +1 to 0, then −1. (+1/0) lies 3.78 eV above the valence-band top and 6.85 eV below the conduction-band bottom. (0/−1) lies 8.92 eV above the valence-band top and 1.71 eV below the conduction-band bottom.", "Counting from the valence-band top, the study from r²SCAN+rVV10's energies, in HSE06's gap of 7.1 eV, has (+1/0) at 1.69 eV; (0/−1) at 6.41 eV. That puts (+1/0) 5.43 eV and (0/−1) 0.71 eV below HSE06's conduction-band bottom.", "At a charge of +1, its nearest C (at first 1.10 Å away) moves about 0.6 Å outwards. At a charge of 0, with one unpaired electron and 72% of the atoms' spin on one C, its nearest C (at first 1.10 Å away) moves about 0.2 Å outwards. At a charge of −1, its nearest C (at first 1.10 Å away) moves by under 0.05 Å on average.", "In the study in r²SCAN, the last electron at a charge of −1 is bound hardly more deeply, if at all, than one that traps itself in the perfect crystal, which gains 0.90 eV with its self-interaction avoided. So it may belong or pass to the host, and that charge may not be stable. In our tests on nine oxides of Zn, Cd or main-group metals, DD-RSH-CAM's gap was always wider than the measured one, by 0.7 eV on average. So this gap may be too wide, and levels may lie nearer one edge or both than is given.", "The remaining notes are on the crystal's structure and ground state.", "Its volume ends 8% smaller than in the measured structure from which it began. The calculation leaves out thermal and zero-point expansion.", "Another structure of this formula, a measured one (COD 4502413) in space group P2_1/c, made of separate C₆H₁₂O₂ molecules whose atoms are bonded differently, lies 6 meV per atom below the crystal."], "on_the_method": {"known_error": "This sort of defect wasn't checked systematically, but donors' levels deeper than 0.1 eV were 0.4 eV from measured ones on average, and anion vacancies' 0.2 eV."}}, "run_times": {"this_property": ["Our DFT code, r²SCAN DFPT permittivity and Born charges with their ground state (40 atoms, 30 k-points, further k-points of its own for the field's response): 21 s on 16 vCPUs (Intel Xeon).", "Our DFT code, RPA@r²SCAN dielectric matrix at one q-point with its ground state (40 atoms, 2 k-points, 1,355 empty bands, 150 eV screening cutoff): 32 s on 16 vCPUs (Intel Xeon).", "Our DFT code, DD-RSH-CAM single point (40 atoms, 20 k-points): 1.9 min on 16 vCPUs (AMD EPYC).", "Our DFT code, DD-RSH-CAM's screened stand-in single point with band energies (40 atoms, 20 k-points, bands at 4 k-points): 78 s on 16 vCPUs (AMD EPYC).", "Our DFT code, r²SCAN single point, 2 runs (40 atoms): 5 s (30 k-points) and 6 s (140 k-points) on 16 vCPUs (AMD EPYC).", "Our DFT code, r²SCAN single point with band energies, 3 runs (40 atoms): from 8 s (30 k-points, bands at 138 k-points) to 11 s (72 k-points, bands at 4 k-points) on 16 vCPUs, summing to 27 s.", "Our DFT code, HSE06 single point with band energies (40 atoms, 20 k-points, bands at 4 k-points): 3.4 min on 16 vCPUs (Intel Xeon).", "Our DFT code, r²SCAN DFPT Γ-point phonons, permittivity and Born charges with their ground state (40 atoms, 30 k-points, further k-points of its own for the field's response): 73 s on 16 vCPUs (Intel Xeon).", "pydefect, finite-size charge corrections, 11 runs: 2 s each on 4 vCPUs (Intel Xeon), summing to 22 s.", "Its runs, timed or not, include those on the perfect crystal, and the semilocal search for the defect's structures."]}}